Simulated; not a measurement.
{"material": "amorphous Sc₀.₇Al₀.₃O₁.₅ on GaN", "family": "amorphous insulators on GaN and silicon carbide", "design": {"channel": "GaN", "host": "Sc", "guest": "Al", "share": 0.3, "nitrogen": 0}, "what": "one cell of amorphous Sc₀.₇Al₀.₃O₁.₅", "formula": "Al13Sc31O66", "method": "Quenched from the melt with the learned potential PET-MAD, which also gave the vibrations, and relaxed with its cell in r²SCAN (our DFT code). The gap with vibrations is from one snapshot, so its difference from the gap at rest is noisy. A gap is at Γ. It passes over one filled level for every 20 anions, and up to as many empty ones that are spread over fewer than ten atoms. Our DFT code is version 0.2.0, and VASP is version 6.6.1, in our patched build r10. PET-MAD gives forces in two ways, as the gradient of its energy and by a quicker direct prediction, which needn't agree with it. This cell was quenched with the gradient, and the glasses in the method's own check against measurements with the direct forces. The optical permittivity is from r²SCAN in VASP.", "check_against_measurements": {"summary": "Barriers for holes were compared with 18 photoemission values from three groups, mostly of simple oxides on GaN. A change of insulator within one group's values was 0.63 eV off, against 1.03 eV for predicting no change, but among the metal oxides alone it was hardly better than predicting no change. Barriers for electrons failed the same check (1.6 eV off, no better than no change), and oxynitrides, the interface's own dipole and the other properties are unchecked.", "properties": {"barrier for holes": {"bar": "missed, with an error in a change of 0.63 eV, where 0.5 was allowed and predicting no change gives 1.03", "least_change_taken_as_resolved": "0.65 eV"}}, "failed": {"barrier for electrons": "an error in a change of 1.63 eV, against a bar of 0.50 and 1.60 for predicting no change"}}, "known_limit": "Against 12 measured cases on GaN and SiC, ten of this method's conduction edges were within about 0.8 eV, as often high as low. MgO's was about 3 eV too low, and that of an oxide of Al and Ti 1.5 eV too high. So a change in the barrier for electrons between insulators was no better than predicting none.", "caveats": ["By our own rule, a cell is partly crystallised if its cations' strongest Bragg peak is over half a perfect crystal's. Glassy ones have 0.15 to 0.4 of it, and some lie between.", "The hybrid's gaps of these glasses can miss those of real films by about 2 eV either way. Silica's is 9.9 eV against a measured 8.9 (Afanas'ev and Stesmans, 2000), and MgO's barriers on GaN are 2.3 eV for holes and 0.1 for electrons, against a measured 1.2 and 2.8 (Supardan and colleagues, 2019)."], "quench_ps": 13.8, "partly_crystallised": false, "density_g_cm3": 3.38, "optical_permittivity_zz": 3.64, "gap_ev": {"r2scan": 4.314, "hse06": 5.413, "dielectric_dependent_pbe0": 6.392, "dielectric_dependent_pbe0_with_vibrations": 5.718}, "cations": {"Al": {"anions_around": 4.385, "median_bond_angstrom": 1.784}, "Sc": {"anions_around": 5.613, "median_bond_angstrom": 2.085}}, "largest_force_left_ev_angstrom": 0.033, "structure_from_learned_potential": {"lattice_angstrom": [[11.156, 0.0, 0.0], [0.0, 11.156, 0.0], [0.0, 0.0, 11.156]], "sites_fractional": [["O", 0.8384, 0.7386, 0.3273], ["O", 0.2325, 0.2157, 0.3707], ["O", 0.9359, 0.8374, 0.7013], ["Sc", 0.0825, 0.5357, 0.5781], ["O", 0.171, 0.6781, 0.9603], ["Al", 0.9859, 0.7896, 0.3442], ["O", 0.9049, 0.8831, 0.1088], ["O", 0.0395, 0.6714, 0.4426], ["O", 0.3973, 0.6188, 0.0662], ["Sc", 0.828, 0.3186, 0.4385], ["O", 0.7119, 0.4666, 0.4751], ["Al", 0.6419, 0.2829, 0.1459], ["O", 0.3088, 0.2586, 0.1601], ["O", 0.308, 0.0706, 0.0228], ["Sc", 0.536, 0.0126, 0.7887], ["O", 0.3847, 0.2778, 0.8515], ["Al", 0.3925, 0.2162, 0.2959], ["Sc", 0.7991, 0.0393, 0.0595], ["Sc", 0.8482, 0.5985, 0.439], ["Sc", 0.6211, 0.0636, 0.3388], ["Sc", 0.2944, 0.9365, 0.6033], ["O", 0.9713, 0.1074, 0.043], ["O", 0.5846, 0.6759, 0.6904], ["Sc", 0.1922, 0.3384, 0.8217], ["O", 0.7669, 0.2157, 0.0841], ["O", 0.1417, 0.1883, 0.8932], ["O", 0.5379, 0.4337, 0.7388], ["O", 0.8118, 0.2854, 0.6126], ["O", 0.932, 0.0746, 0.6693], ["O", 0.694, 0.3875, 0.2507], ["O", 0.4266, 0.3521, 0.3748], ["Sc", 0.463, 0.4698, 0.9104], ["O", 0.3498, 0.6891, 0.3185], ["O", 0.5383, 0.1816, 0.2139], ["O", 0.7625, 0.6801, 0.563], ["O", 0.604, 0.5809, 0.9401], ["Sc", 0.7061, 0.8173, 0.2307], ["Sc", 0.5019, 0.9212, 0.0346], ["Sc", 0.4058, 0.6466, 0.6421], ["O", 0.5804, 0.1513, 0.681], ["Sc", 0.9532, 0.0689, 0.2958], ["O", 0.168, 0.5218, 0.1693], ["O", 0.9735, 0.9317, 0.4118], ["O", 0.9743, 0.2039, 0.4088], ["O", 0.4965, 0.8308, 0.1977], ["Sc", 0.6825, 0.5306, 0.0948], ["O", 0.4017, 0.0609, 0.3536], ["Sc", 0.751, 0.1204, 0.62], ["Sc", 0.4172, 0.857, 0.3714], ["O", 0.0468, 0.4431, 0.9357], ["O", 0.9481, 0.4509, 0.4724], ["O", 0.1134, 0.9325, 0.9058], ["O", 0.0905, 0.763, 0.2286], ["Sc", 0.1821, 0.63, 0.3145], ["Al", 0.328, 0.6998, 0.9528], ["O", 0.2779, 0.4547, 0.933], ["Sc", 0.1822, 0.3581, 0.2501], ["Sc", 0.92, 0.3071, 0.0241], ["Al", 0.4506, 0.676, 0.1978], ["O", 0.3328, 0.8518, 0.9817], ["O", 0.5462, 0.3603, 0.0429], ["O", 0.5415, 0.0811, 0.9545], ["Sc", 0.1484, 0.1453, 0.0852], ["Sc", 0.0706, 0.7614, 0.7941], ["O", 0.8249, 0.4776, 0.7466], ["Sc", 0.0226, 0.9481, 0.5857], ["O", 0.6092, 0.8869, 0.3985], ["O", 0.2596, 0.5535, 0.6043], ["O", 0.437, 0.8177, 0.561], ["Sc", 0.9846, 0.0891, 0.8546], ["Al", 0.8093, 0.792, 0.0053], ["O", 0.1972, 0.4591, 0.4079], ["O", 0.3516, 0.0031, 0.7674], ["Al", 0.9075, 0.3425, 0.7212], ["O", 0.4712, 0.5289, 0.515], ["O", 0.4052, 0.6489, 0.8263], ["O", 0.6821, 0.8939, 0.0615], ["Sc", 0.4252, 0.2097, 0.0142], ["Al", 0.8035, 0.8752, 0.7728], ["Sc", 0.1293, 0.2448, 0.5205], ["Al", 0.1616, 0.5247, 0.0111], ["Al", 0.5884, 0.7068, 0.8469], ["Al", 0.2279, 0.05, 0.3724], ["O", 0.1657, 0.8455, 0.6641], ["O", 0.9524, 0.729, 0.9469], ["O", 0.5784, 0.6018, 0.2487], ["Sc", 0.6775, 0.5208, 0.6492], ["Al", 0.3335, 0.4386, 0.4977], ["O", 0.5377, 0.8539, 0.8718], ["O", 0.0556, 0.2906, 0.1532], ["Sc", 0.635, 0.8028, 0.5623], ["O", 0.757, 0.6867, 0.1105], ["O", 0.0638, 0.3509, 0.6709], ["O", 0.8279, 0.4623, 0.0187], ["O", 0.6919, 0.935, 0.6739], ["Al", 0.2682, 0.9752, 0.9031], ["Sc", 0.5691, 0.4673, 0.3662], ["O", 0.9028, 0.2523, 0.8498], ["O", 0.0343, 0.6016, 0.7362], ["O", 0.8308, 0.9817, 0.8853], ["Sc", 0.0641, 0.8237, 0.06], ["O", 0.7695, 0.0171, 0.2502], ["O", 0.1277, 0.0433, 0.2424], ["Sc", 0.4595, 0.2837, 0.6934], ["Sc", 0.9087, 0.5569, 0.8842], ["O", 0.254, 0.8997, 0.4212], ["O", 0.304, 0.3132, 0.6], ["O", 0.1703, 0.0703, 0.5408], ["O", 0.7124, 0.1582, 0.4495], ["O", 0.748, 0.7511, 0.8568]]}, "structure_after_r2scan": {"lattice_angstrom": [[10.977, 0.047, -0.056], [0.047, 11.417, 0.14], [-0.056, 0.14, 10.981]], "sites_fractional": [["O", 0.8416, 0.7475, 0.3302], ["O", 0.2307, 0.216, 0.3771], ["O", 0.9334, 0.8469, 0.7005], ["Sc", 0.08, 0.5303, 0.5757], ["O", 0.1687, 0.6748, 0.9531], ["Al", 0.9923, 0.7931, 0.3469], ["O", 0.902, 0.8831, 0.0985], ["O", 0.0426, 0.6692, 0.4414], ["O", 0.3961, 0.6186, 0.0654], ["Sc", 0.8252, 0.3236, 0.4293], ["O", 0.7126, 0.4707, 0.479], ["Al", 0.6472, 0.2852, 0.154], ["O", 0.308, 0.2567, 0.1616], ["O", 0.3148, 0.0666, 0.0245], ["Sc", 0.5432, 0.0156, 0.7923], ["O", 0.3911, 0.2766, 0.8599], ["Al", 0.3915, 0.2163, 0.3033], ["Sc", 0.7895, 0.0414, 0.0498], ["Sc", 0.8465, 0.6003, 0.4331], ["Sc", 0.6202, 0.0638, 0.3422], ["Sc", 0.3008, 0.9327, 0.6049], ["O", 0.97, 0.1045, 0.0462], ["O", 0.583, 0.6768, 0.6879], ["Sc", 0.2012, 0.337, 0.8131], ["O", 0.7668, 0.2157, 0.0859], ["O", 0.1441, 0.19, 0.8912], ["O", 0.5367, 0.4368, 0.7432], ["O", 0.8122, 0.2879, 0.6089], ["O", 0.949, 0.0852, 0.6624], ["O", 0.7041, 0.3745, 0.2681], ["O", 0.4268, 0.3432, 0.3879], ["Sc", 0.4655, 0.4711, 0.9139], ["O", 0.3472, 0.6871, 0.3195], ["O", 0.5383, 0.1857, 0.2163], ["O", 0.7641, 0.678, 0.5618], ["O", 0.6078, 0.5842, 0.9369], ["Sc", 0.7101, 0.8289, 0.2328], ["Sc", 0.4958, 0.9187, 0.0361], ["Sc", 0.4022, 0.6439, 0.6389], ["O", 0.5867, 0.1556, 0.6881], ["Sc", 0.9525, 0.0734, 0.2882], ["O", 0.1651, 0.5168, 0.164], ["O", 0.9775, 0.934, 0.4081], ["O", 0.9741, 0.2048, 0.4048], ["O", 0.4992, 0.8204, 0.1968], ["Sc", 0.6823, 0.5334, 0.0966], ["O", 0.4033, 0.0626, 0.3574], ["Sc", 0.7585, 0.1257, 0.624], ["Sc", 0.4138, 0.851, 0.3686], ["O", 0.0456, 0.4418, 0.9291], ["O", 0.9483, 0.4522, 0.4597], ["O", 0.1098, 0.9375, 0.9019], ["O", 0.0926, 0.7645, 0.2264], ["Sc", 0.1794, 0.6236, 0.3085], ["Al", 0.326, 0.7027, 0.9514], ["O", 0.2795, 0.4565, 0.9236], ["Sc", 0.179, 0.356, 0.2515], ["Sc", 0.918, 0.3071, 0.023], ["Al", 0.4507, 0.6706, 0.1995], ["O", 0.3237, 0.85, 0.9843], ["O", 0.5505, 0.3666, 0.0512], ["O", 0.5512, 0.0777, 0.9627], ["Sc", 0.1514, 0.1468, 0.0845], ["Sc", 0.0676, 0.7569, 0.7893], ["O", 0.823, 0.4745, 0.748], ["Sc", 0.0275, 0.9503, 0.5844], ["O", 0.6088, 0.8875, 0.3947], ["O", 0.2579, 0.5439, 0.6126], ["O", 0.4371, 0.8123, 0.5564], ["Sc", 0.9868, 0.0923, 0.8533], ["Al", 0.8053, 0.7865, 0.0079], ["O", 0.1992, 0.4597, 0.4073], ["O", 0.355, 0.0057, 0.7677], ["Al", 0.9051, 0.3434, 0.7215], ["O", 0.4687, 0.5241, 0.5167], ["O", 0.4056, 0.6566, 0.8248], ["O", 0.6805, 0.8931, 0.0579], ["Sc", 0.4336, 0.2049, 0.023], ["Al", 0.7997, 0.8821, 0.7724], ["Sc", 0.1184, 0.2341, 0.5262], ["Al", 0.1618, 0.5224, 0.0029], ["Al", 0.5818, 0.7109, 0.8448], ["Al", 0.2301, 0.0521, 0.376], ["O", 0.1704, 0.8418, 0.6646], ["O", 0.9489, 0.7242, 0.9472], ["O", 0.5732, 0.5849, 0.2493], ["Sc", 0.6756, 0.5249, 0.6496], ["Al", 0.3308, 0.4338, 0.5058], ["O", 0.5313, 0.8553, 0.8718], ["O", 0.0544, 0.2872, 0.1517], ["Sc", 0.6377, 0.8027, 0.5606], ["O", 0.7518, 0.6874, 0.1183], ["O", 0.0611, 0.3521, 0.6684], ["O", 0.8297, 0.4629, 0.0253], ["O", 0.6874, 0.9374, 0.6669], ["Al", 0.2668, 0.977, 0.9027], ["Sc", 0.5667, 0.4582, 0.3726], ["O", 0.8985, 0.2505, 0.8491], ["O", 0.0256, 0.6054, 0.7293], ["O", 0.8183, 0.001, 0.8688], ["Sc", 0.0636, 0.8223, 0.0545], ["O", 0.7668, 0.0159, 0.2458], ["O", 0.1303, 0.0485, 0.2441], ["Sc", 0.4663, 0.286, 0.7003], ["Sc", 0.9071, 0.5559, 0.8832], ["O", 0.2535, 0.9017, 0.4193], ["O", 0.3013, 0.3126, 0.6152], ["O", 0.1767, 0.0658, 0.5425], ["O", 0.7165, 0.1548, 0.4499], ["O", 0.7432, 0.7605, 0.8559]]}, "run_times": ["r²SCAN and HSE06 on the channel's crystal in our DFT code (4 atoms): 11 s on 16 vCPUs (Intel Xeon).", "melt and quench of the insulator on the channel with PET-MAD, 10 runs (292 atoms): 882 to 1,529 s each on 16 vCPUs (AMD EPYC, Intel Xeon).", "r²SCAN relaxation of the stack in our DFT code, 10 runs (382 atoms): 391 to 1,156 s each on 16 vCPUs (Intel Xeon).", "melt, quench and vibrations of the glass with PET-MAD, on its energy's gradient, 6 runs (110 atoms): 1,768 to 1,846 s each on 4 vCPUs (Intel Xeon).", "r²SCAN relaxation of the glass in our DFT code, 6 runs (110 atoms): 106 to 324 s each on 16 vCPUs (AMD EPYC, Intel Xeon).", "levels of the glass in our DFT code, once with HSE06 and twice with dielectric-dependent PBE0, 6 runs (110 atoms): 231 to 377 s each on 16 vCPUs (AMD EPYC, Intel Xeon)."]}